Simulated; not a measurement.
{"formula": "AgPSe3F6", "space_group": "C2/m", "property": "Seebeck coefficient against doping and temperature", "of": {"carriers": "electrons"}, "method": {"name": "Boltzmann equation at a constant relaxation time, on r²SCAN's bands with spin–orbit coupling and without rVV10", "program": "The DFT code and BoltzTraP2 26.3.1", "known_error": "In our only tests with gaps over 1 eV in r²SCAN, on three oxides and TiCoSb, whose gaps reach 2.2 eV, it fell short of all 14 measured coefficients, typically by a third."}, "notes": ["Each mass is that of one parabolic band with as many electrons and the same conductivity or Seebeck coefficient.", "The values without an axis are for grains of all orientations side by side. In so low a symmetry the axes are the conductivity's principal ones, which are found anew at each doping and temperature.", "While one sign of carrier conducts, the coefficient depends on how the relaxation time changes with energy, and not on its length. The second set of values has scattering in proportion to the density of states, which in doped crystals missed measurements by more, nearly always falling short, and sometimes had the wrong sign.", "The highest power factor is sought among the dopings of 10¹⁷ to 10²¹ per cm³ that give the coefficient the carriers' own sign, and leave the Fermi level within 0.5 eV of the gap.", "Doping only moves the Fermi level in the static crystal's bands, which is crude at 10²¹ per cm³. Phonon drag and polarons are left out, and whether the crystal can be so doped or so heated isn't calculated.", "The remaining notes are on the crystal's structure and ground state.", "r²SCAN+rVV10 puts Cu's and Ag's filled d levels too high, so such a compound's gap is typically 1 to 2 eV too narrow, and can close."], "structure": {"cell": {"a": 9.12, "b": 14.972, "c": 5.209, "beta": 92.09}, "sites": [["Ag", "2a", 0, 0, 0], ["Ag", "2d", 0, 0.5, 0.5], ["P", "4g", 0, 0.3265, 0], ["Se", "4i", 0.2245, 0, 0.6209], ["Se", "8j", 0.1118, 0.1215, 0.3958], ["F", "8j", 0.0899, 0.3288, 0.2727], ["F", "8j", 0.1073, 0.2513, 0.8945], ["F", "8j", 0.1088, 0.4046, 0.8962]], "relaxed_in": "r²SCAN+rVV10", "starting_structure": "a guess, made by putting other elements into another crystal's structure, and relaxing or resizing it with learned potentials"}, "values": {"net_doping_per_cm3": [1e+18, 1e+19, 1e+20, 1e+21], "seebeck_coefficient_microvolt_per_K": {"300 K": [-610, -412, -219, -58], "600 K": [-690, -491, -294, -106], "900 K": [-738, -540, -342, -152]}, "seebeck_coefficient_with_scattering_by_density_of_states_microvolt_per_K": {"300 K": [-561, -363, -170, 5], "600 K": [-641, -443, -246, -57], "900 K": [-694, -496, -298, -110]}, "seebeck_coefficient_by_axis_microvolt_per_K": {"best conducting": {"300 K": [-613, -415, -221, -58], "600 K": [-686, -487, -290, -96], "900 K": [-720, -522, -324, -124]}, "second": {"300 K": [-611, -413, -219, -57], "600 K": [-691, -493, -296, -109], "900 K": [-743, -545, -347, -159]}, "third": {"300 K": [-600, -403, -212, -60], "600 K": [-700, -502, -306, -133], "900 K": [-775, -577, -381, -204]}}, "conductivity_over_relaxation_time_1e18_per_ohm_m_s": {"300 K": [0.012, 0.12, 1.1, 6.8], "600 K": [0.0068, 0.067, 0.65, 4.5], "900 K": [0.0044, 0.044, 0.43, 3.4]}, "conductivity_over_relaxation_time_by_axis_1e18_per_ohm_m_s": {"best conducting": {"300 K": [0.016, 0.16, 1.6, 9.6], "600 K": [0.0093, 0.093, 0.89, 6.2], "900 K": [0.0058, 0.058, 0.57, 4.3]}, "second": {"300 K": [0.014, 0.14, 1.3, 8.1], "600 K": [0.0081, 0.081, 0.78, 5.4], "900 K": [0.0054, 0.054, 0.52, 4.2]}, "third": {"300 K": [0.005, 0.05, 0.46, 2.7], "600 K": [0.0028, 0.028, 0.27, 1.9], "900 K": [0.0021, 0.02, 0.2, 1.7]}}, "undoped_seebeck_coefficient_microvolt_per_K": {"900 K": 200}, "undoped_seebeck_coefficient_with_scattering_by_density_of_states_microvolt_per_K": {"900 K": -21}, "undoped_seebeck_coefficient_by_axis_microvolt_per_K": {"best conducting": {"900 K": 705}, "second": {"900 K": 253}, "third": {"900 K": -886}}, "undoped_conductivity_over_relaxation_time_1e18_per_ohm_m_s": {"900 K": 2.8e-05}, "undoped_conductivity_over_relaxation_time_by_axis_1e18_per_ohm_m_s": {"best conducting": {"900 K": 3.8e-05}, "second": {"900 K": 2.9e-05}, "third": {"900 K": 1.9e-05}}, "undoped_carriers_of_each_sign_per_cm3": {"900 K": 2800000000000000.0}, "fermi_level_above_the_conduction_band_bottom_eV": {"300 K": [-0.13, -0.07, 0.0, 0.1], "600 K": [-0.32, -0.2, -0.08, 0.06], "900 K": [-0.53, -0.36, -0.18, 0.02]}, "conductivity_mass_in_electron_masses": {"300 K": [2.4, 2.4, 2.5, 4.1], "600 K": [4.2, 4.2, 4.4, 6.2], "900 K": [6.4, 6.4, 6.6, 8.3]}, "seebeck_mass_in_electron_masses": {"300 K": [2.5, 2.5, 2.4, 2.0], "600 K": [2.3, 2.3, 2.3, 1.9], "900 K": [2.2, 2.2, 2.2, 2.1]}, "highest_power_factor_over_relaxation_time_1e10_W_per_m_K2_s": {"300 K": 5.7, "600 K": 7.3, "900 K": 8.3}, "doping_at_that_power_factor_per_cm3": {"300 K": 2e+20, "600 K": 4e+20, "900 K": 6e+20}, "seebeck_coefficient_at_that_power_factor_microvolt_per_K": {"300 K": -171, "600 K": -189, "900 K": -191}, "gap_of_these_bands_eV": 1.99}, "ground_state": {"method": "r²SCAN+rVV10", "program": "dft", "energy_above_hull_meV_per_atom": 0, "magnetic_order": "none"}, "notes_on_the_results": {"notes": ["The bands have a gap of 1.99 eV, against a gap of 2.02 eV without spin–orbit coupling.", "Within 0.3 eV of their bottom, the conduction bands have minima at a point near k = (0.17, 1, −0.11) (2 valleys), at the zone-boundary point k = (0, 0, 0.5) (one valley, 0.26 eV higher) and at the zone-boundary point k = (0, 1, 0) (one valley, 0.26 eV higher). Here k is in the reciprocal axes of the conventional cell. Valleys with a barrier of under 15 meV between them count as one. Where two bands cross, the interpolation can make the crossing look like a valley.", "The sums count the calculated bands' states within 1.2 eV of the band edges, with BoltzTraP2's limit on the Fermi function's argument (fd._FD_XMAX) set to 60. For the second set, our script finds the mean squared velocity at each energy in bins of 0.005 meV, on up to eight randomly shifted k-meshes.", "BoltzTraP2 interpolated the bands from 128 k-points that symmetry leaves distinct, and misses further points near the edges by about 1 meV. As a check, the sums were repeated with those further points in the interpolation, with other random shifts. That changes the given tables of Seebeck coefficients and conductivities by 1% or less, with a coefficient's size taken as at least 86 μV/K and at most 500.", "The undoped values hang on the gap, and the coefficient above all on the assumption that electrons and holes have the same relaxation time. At 900 K the two sets disagree even in its sign, so the bands alone don't settle it. At 900 K they hold only for a perfect crystal, since a real one's defects can outnumber so few carriers. At 300 and 600 K so few carriers cross the gap that they aren't given."]}, "run_times": {"this_property": ["r²SCAN single point (22 atoms, 36 k-points): 15 s on 4 vCPUs (AMD EPYC).", "r²SCAN single point (22 atoms, 120 k-points): 11 s on 16 vCPUs (AMD EPYC).", "r²SCAN single point with band energies (22 atoms, 36 k-points, bands at 64 k-points): 14 s on 16 vCPUs (AMD EPYC).", "r²SCAN single point with band energies, 2 runs (22 atoms, 36 k-points): 16 s (bands at 6 k-points) and 23 s (bands at 10 k-points) on 4 vCPUs (AMD EPYC).", "r²SCAN+SOC single point with band energies, 2 runs (22 atoms, 36 k-points): 53 s (bands at 39 k-points) and 1.7 min (bands at 121 k-points) on 16 vCPUs (Intel Xeon).", "BoltzTraP2, band interpolation and Boltzmann transport, 2 runs (22 atoms, 11 bands): 13 s (160 irreducible k-points) and 16 s (128 irreducible k-points) on 4 vCPUs (AMD EPYC).", "BoltzTraP2, band interpolation and search for valleys (22 atoms, 11 bands, 128 irreducible k-points): 2 s on 4 vCPUs (Intel Xeon).", "Together these used 54 vCPU-minutes."]}}